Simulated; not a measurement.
{"formula": "ScZrP", "space_group": "P-62m", "property": "orbital make-up of the electronic states", "method": {"name": "r²SCAN, with Löwdin's projections of the states", "program": "our DFT code", "known_error": "In our tests on 61 crystals, our DFT code and VASP agreed within 0.05 eV on a centre and 1 point on a share nine times in ten, but another choice of orbitals often changes a share by 10 to 60% of itself, and typically moves a centre by 0.1 eV, or by 0.3 for an early metal's d and 0.7 for a metal's p."}, "notes": ["Our DFT code projects the states on free atoms' orbitals, made orthogonal by Löwdin's method, and our own script averages over energy, so counts and shares are approximate.", "A shell's centre is the mean energy of the middle 80% of its filled states, over all its element's atoms, and its marks are the means around their 10% and 90% points. Its count includes its share of the bonds, so a formally empty shell has one too.", "Energies are from the Fermi level, and states are counted down to −17 eV. A shell may have gaps between its marks, so its centre is a mean and needn't be a level. Weight in a distant band can pull a mark far out, and the centre too.", "Densities of states are of both spins, and are converged to about 5%, except beside narrow peaks and in dips. Those at the Fermi level are averaged over about 0.1 eV, so beside a steep edge they take in its tail.", "The rest of the states lies in shells that aren't named, such as most elements' outer s, or in no orbital, as between the atoms. Most metals' empty p shells aren't projected on, so their neighbours' counts and shares take in part of that weight.", "The d shell of Sc is wide enough to take in part of the neighbours' states, so its weight in the filled states and at the Fermi level can be too high."], "structure": {"cell": {"a": 7.161, "c": 3.695}, "sites": [["Sc", "3f", 0.2539, 0, 0], ["Zr", "3g", 0.591, 0, 0.5], ["P", "1b", 0, 0, 0.5], ["P", "2c", "1/3", "2/3", 0]], "relaxed_in": "r²SCAN", "starting_structure": "a calculated one from the Alexandria database"}, "values": {"filled_shells": {"Sc 3d": {"electrons_per_atom": 2.0, "centre_eV": -1.71, "lower_mark_eV": -6.0, "upper_mark_eV": -0.2}, "Zr 4d": {"electrons_per_atom": 3.2, "centre_eV": -1.65, "lower_mark_eV": -5.5, "upper_mark_eV": -0.3}, "P 3p": {"electrons_per_atom": 3.8, "centre_eV": -3.77, "lower_mark_eV": -5.0, "upper_mark_eV": -2.5}}, "states_at_the_fermi_level_per_eV_per_atom": 0.55, "mean_states_per_eV_per_atom_in_ranges_from_the_fermi_level": {"−1.5 to 0 eV": 0.89, "−0.3 to 0 eV": 0.87, "0 to 0.3 eV": 0.37, "0 to 1.5 eV": 0.55}, "shares_at_the_fermi_level_percent": {"Zr 4d": 45, "Sc 3d": 40, "P 3p": 4, "the rest": 10}, "states_at_the_fermi_level_per_eV_per_atom_of_its_element": {"Sc 3d": 0.66, "Zr 4d": 0.75, "P 3p": 0.07}}, "ground_state": {"method": "r²SCAN", "program": "our DFT code", "energy_above_hull_meV_per_atom": 18, "magnetic_order": "none"}, "notes_on_the_results": {"notes": ["Within 1.5 eV of the Fermi level the density of states, per eV and atom and averaged over about 0.1 eV, is highest (1.44) at +1.30 eV. Within 1.5 eV of the Fermi level it is lowest (0.021) at the lower end of that range."]}, "run_times": {"this_property": ["Our DFT code, r²SCAN single point with density of states (9 atoms, 360 k-points, 2,178-point k-mesh for the density of states): 20 s on 16 vCPUs (AMD EPYC)."]}}